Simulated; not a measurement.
{"formula": "KGaHfCl6", "space_group": "P-31c", "property": "refractive index and optical absorption", "method": {"name": "r²SCAN+rVV10 by independent particles, moved to HSE06's gap, without excitons, local fields, phonons or spin–orbit coupling", "program": "dft", "known_error": "In our tests on 54 crystals with direct gaps over 1.2 eV, it missed the refractive index measured below the gap by 3% on average, while Abbe numbers were about a quarter too high, and absorption near the edge was often only half the measured."}, "notes": ["The onsets share the error of HSE06's gap. In our tests on 31 oxides and halides of Zn, Cd, Ga, In, Ge, Sn or Sb, HSE06's gap was nearly always narrower than the measured one, by 0.55 eV on average.", "The remaining notes are on the crystal's structure and ground state.", "The gap of a halide in r²SCAN+rVV10 is typically 25 to 35% too narrow, by our tests."], "values": {"refractive_index_at_long_wavelengths": 1.84, "electronic_permittivity": 3.39, "refractive_index_at_589_nm": 1.89, "refractive_index_at_589_nm_by_polarisation": {"across c": 1.91, "along c": 1.87}, "birefringence_at_long_wavelengths": 0.03, "birefringence_at_589_nm": 0.032, "abbe_number": 21, "onset_of_direct_absorption_at_1_per_μm_eV": 4.28, "onset_above_band_gap_eV": 0.33, "onset_of_direct_absorption_at_10_per_μm_eV": 4.48, "direct_absorption_at_589_nm_per_μm": 0, "efficiency_of_an_ideal_solar_cell_0.5_μm_thick_by_direct_absorption_percent": 0.0}, "structure": {"cell": {"a": 7.356, "c": 11.229}, "sites": [["K", "2c", "1/3", "2/3", 0.25], ["Ga", "2b", 0, 0, 0], ["Hf", "2d", "2/3", "1/3", 0.25], ["Cl", "12i", 0.0642, 0.3901, 0.624]], "relaxed_in": "r²SCAN+rVV10", "starting_structure": "a calculated one from the Alexandria database"}, "ground_state": {"method": "r²SCAN+rVV10", "program": "dft", "energy_above_hull_meV_per_atom": 72, "magnetic_order": "none"}, "notes_on_the_results": {"notes": ["Every transition is moved up by 0.72 eV, which makes the least direct gap 4.12 eV, as in HSE06. The band gap in HSE06 is 3.95 eV, and without phonons nothing is absorbed between the two.", "The transition across r²SCAN+rVV10's least direct gap, at Γ, is weak: its Kane energy 2|p|²/m is 0.11 eV, as a mean over polarisations (0.00 across c and 0.33 along c). The first transition at that point whose mean Kane energy is 1 eV or more lies 0.79 eV higher.", "The polarisations' onsets lie close together: their spread, from where one reaches 1 per μm to where all do, is 0.05 eV.", "Up to 11 eV, the mean ε₂, smoothed by 0.1 eV, has peaks of 3.4 at 4.7 eV, 7.0 at 6.0 eV, 2.5 at 7.3 eV and 2.8 at 8.9 eV."]}, "run_times": {"this_property": ["HSE06 single point with band energies (18 atoms, 12 k-points, bands at 2 k-points): 47 s on 16 vCPUs (Intel Xeon).", "r²SCAN+rVV10 single point with independent-particle optics (18 atoms, 48 k-points, 193 bands, k·p interpolation between the k-points): 2.2 min on 4 vCPUs (Intel Xeon).", "r²SCAN+rVV10 single point with independent-particle optics (18 atoms, 48 k-points, 1 k-point for the optics, 50 empty bands): 63 s on 4 vCPUs (Intel Xeon).", "Together these used 26 vCPU-minutes."]}}